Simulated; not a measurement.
{"formula": "Ca3BiN", "space_group": "Pm-3m", "property": "large polarons", "method": {"name": "r²SCAN, by Fröhlich's model and Feynman's solution of it, from the band masses, the Born charges and the vibrations at Γ", "program": "dft", "known_error": "In our tests on six simple semiconductors and halides, the electrons' coupling lay within 20% of the value that follows from measurements in five (listed by Devreese, arXiv:cond-mat/0004497) and was half of it in CuCl (whose measured phonon we took from memory), and holes, edges of d or f bands and compounds of Pb, Bi or Po weren't tested."}, "notes": ["Spin–orbit coupling is left out. Where the edge is made of the p, d or f levels of Bi, it can change a mass severalfold, and the other values change with the mass.", "Masses are in electron masses, at the polar phonons' energy from each band edge, and α is the Fröhlich coupling. The model leaves out short-range forces, which can trap a carrier whatever its α.", "The remaining notes are on the crystal's structure and ground state.", "The ground state's two gaps alone don't show whether spin–orbit coupling has inverted the bands.", "Without spin–orbit coupling, the gap in r²SCAN of a compound of Pb, Bi or Po can be far wider than the real one, as it is in PbTe and Bi₂Te₃.", "With spin–orbit coupling a gap in r²SCAN is usually too narrow, unless the bands are inverted, so it needn't be nearer the real one than the gap without."], "caution": "Some of these results are doubtful; see the notes after them.", "structure": {"cell": {"a": 4.885}, "sites": [["Ca", "3c", 0, 0.5, 0.5], ["Bi", "1a", 0, 0, 0], ["N", "1b", 0.5, 0.5, 0.5]], "relaxed_in": "r²SCAN", "starting_structure": "a measured one from the Crystallography Open Database"}, "values": {"electron_frohlich_coupling": 0.619, "electron_polaron_binding_meV": 23, "electron_polaron_mass_m_e": 0.28, "hole_frohlich_coupling": 0.575, "hole_polaron_binding_meV": 22, "hole_polaron_mass_m_e": 0.28, "mean_longitudinal_polar_phonon_meV": 37}, "ground_state": {"method": "r²SCAN", "program": "dft", "energy_above_hull_meV_per_atom": 0, "magnetic_order": "none"}, "notes_on_the_results": {"notes": ["ε∞ is 9.67 and ε₀ is 24.1, and 1/ε∞ − 1/ε₀, as a mean over directions, is 0.0618. The longitudinal polar modes that screen most lie between 15 and 51 meV. One mean stands for them only roughly.", "Electrons, at Γ: the conductivity mass is 0.25, and α uses ⟨√m⟩² = 0.26, over 2 bands. Summed over the polar modes, α is 0.62, and with a mean phonon of 37 meV the length √(ħ/2mω) is 19.9 Å. The polaron is bound by 23.3 meV, and its mass is 0.28. By direction and band, the masses run from about 0.12 to 0.77 or more, so one mass stands for them only roughly.", "Holes, at Γ: the conductivity mass is 0.25, and α uses ⟨√m⟩² = 0.22, over 3 bands. Summed over the polar modes, α is 0.58, and with a mean phonon of 37 meV the length √(ħ/2mω) is 21.4 Å. The polaron is bound by 21.6 meV, and its mass is 0.28. By direction and band, the masses run from about 0.083 to 0.38 or more, so one mass stands for them only roughly.", "With so narrow a calculated gap, ε∞ and a light band's mass can be far off, and the polarons' values with them.", "Spin–orbit coupling may invert the bands, and these values, which leave it out, could then be far off."]}, "run_times": {"this_property": ["r²SCAN DFPT Γ-point phonons, permittivity and Born charges with their ground state (5 atoms, 500 k-points, 1,152-point k-mesh for the field's response in a reduced basis): 2.9 min on 16 vCPUs (Intel Xeon).", "r²SCAN single point with band energies (5 atoms, 256 k-points, bands at 49 k-points): 3 s on 4 vCPUs (AMD EPYC).", "Together these used 47 vCPU-minutes."]}}